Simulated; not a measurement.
{"formula": "RbCoTeO6", "space_group": "P312", "property": "refractive index and optical absorption", "method": {"name": "r²SCAN+U by independent particles, moved to HSE06's gap, without excitons, local fields, phonons or spin–orbit coupling", "program": "dft", "known_error": "We have no test on magnets, and in our tests on 54 other crystals with direct gaps over 1.2 eV, it missed the refractive index measured below the gap by 3% on average."}, "notes": ["Spin–orbit coupling, which is left out, narrows the band gap by an estimated 0.08 eV, and may move the onsets by as much.", "The onsets share the error of HSE06's gap. In our tests on 44 magnetic insulators of 3d metals, HSE06 missed the measured gap, mostly an edge of absorption, by 0.7 eV on average, and was usually too wide.", "Coordinates of k are in the reciprocal axes of the conventional cell.", "The remaining notes are on the crystal's structure and ground state.", "In our tests on oxides, the gap in r²SCAN with a U missed measured ones by 0.5 eV on average, and was about as often too wide as too narrow.", "r²SCAN+U can choose the wrong magnetic order, or give one to a crystal that really has none."], "caution": "Some of these results are doubtful; see the notes after them.", "values": {"refractive_index_at_long_wavelengths": 2.19, "electronic_permittivity": 4.81, "refractive_index_at_589_nm": 2.56, "refractive_index_at_589_nm_by_polarisation": {"across c": 2.72, "along c": 2.21}, "birefringence_at_long_wavelengths": 0.267, "birefringence_at_589_nm": 0.509, "abbe_number": null, "onset_of_direct_absorption_at_1_per_μm_eV": 2.22, "onset_above_band_gap_eV": 0.0, "onset_of_direct_absorption_at_10_per_μm_eV": 2.65, "direct_absorption_at_589_nm_per_μm": 0, "efficiency_of_an_ideal_solar_cell_0.5_μm_thick_by_direct_absorption_percent": 17.9}, "structure": {"cell": {"a": 5.035, "c": 6.378}, "sites": [["Rb", "1a", 0, 0, 0], ["Co", "1d", "1/3", "2/3", 0.5], ["Te", "1f", "2/3", "1/3", 0.5], ["O", "6l", 0.0113, 0.3947, 0.3312]], "relaxed_in": "r²SCAN+U (U = 2.3 eV on Co)", "starting_structure": "a calculated one from the Alexandria database"}, "ground_state": {"method": "r²SCAN+U", "program": "dft", "energy_above_hull_meV_per_atom": 104, "magnetic_order": "ferromagnetic", "kind_of_order_is_decided_in_this_method": false}, "notes_on_the_results": {"notes": ["Every transition is moved up by 1.22 eV, which makes the least direct gap 2.22 eV, as in HSE06. That is also its band gap.", "The transition across r²SCAN+U's least direct gap, at a point near k = (0.66, −0.33, 0.32), is weak: its Kane energy 2|p|²/m is 0.12 eV, as a mean over polarisations (0.18 across c and 0.00 along c). No transition at that point up to 3.0 eV higher has a mean Kane energy of 1 eV.", "Some polarisation reaches 1 per μm at 2.22 eV, and at 2.65 eV all of them do, a spread of 0.43 eV. By axis, it is first reached at 2.22 eV across c and 2.65 eV along c.", "Up to 9 eV, the mean ε₂, smoothed by 0.1 eV, has peaks of 4.3 at 2.8 eV, 6.0 at 3.6 eV, 3.8 at 5.5 eV and 3.4 at 7.0 eV.", "The mean index rises by 0.2716 from 656 to 486 nm, for an Abbe number of 5.7, which doesn't count, since the crystal absorbs at or near those wavelengths.", "Sunlight (AM1.5G) offers 10.2 mA/cm² above the band gap of 2.22 eV, of which a film 500 nm thick on a mirror, with no reflection at its front, absorbs 10.1. With only the radiative loss of a perfect absorber with that gap, a film's efficiency would be 17.9%. That is as uncertain as the absorption near the edge.", "The shift exceeds the gap that it corrects, so the strength of the absorption near the edge is uncertain. Where that absorption is strong, the index is uncertain too, even at long wavelengths. In a magnet one shift for all transitions is crude, and those within an ion's own shell, which colour many such crystals, are missing. If p, d or f levels of Te form a band edge, spin–orbit coupling mixes them, which can brighten a weak or forbidden transition, though not one that parity forbids, and can shrink the spread between polarisations.", "The remaining notes are on the crystal's structure and ground state.", "The magnetic order is undecided, since the lowest states are too close to rank with confidence.", "The gap depends on the order: in r²SCAN+U and on the same k-points, another state, with opposed spins and no net moment, has a gap that is 0.06 eV wider."]}, "run_times": {"this_property": ["HSE06 single point with band energies (9 atoms, 4×4×4 k-mesh, bands at 3 k-points, spin-polarised): 63 s on 16 vCPUs (Intel Xeon).", "r²SCAN+U single point with independent-particle optics (9 atoms, 294 k-points, 147-point k-mesh for the optics, 75 bands, k·p interpolation between the k-points, spin-polarised): 84 s on 4 vCPUs (Intel Xeon).", "r²SCAN+U single point with independent-particle optics (9 atoms, 294 k-points, 1 k-point for the optics, 18 empty bands, spin-polarised): 73 s on 4 vCPUs (Intel Xeon).", "Together these used 27 vCPU-minutes."]}}